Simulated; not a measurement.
{"formula": "Rb3YSb2O6", "space_group": "P-3m1", "property": "relaxed structure and formation energy", "method": {"name": "r²SCAN", "program": "dft", "known_error": "On oxides and halides in our tests, it missed measured formation enthalpies by 0.07 eV per atom and volumes by 1% on average. Its competing phases and elements may have used any of our builds. Put on one zero, their energies agreed within 0.13 meV per atom in nine of ten, but about one magnetic run in fifty ended in another state."}, "notes": ["A learned potential took the relaxation's first steps, and DFT finished it. No distortion of lower symmetry was looked for, except any that an order of spins or orbitals brings, so the crystal may be unstable against one.", "The values with spin–orbit coupling rest on a further run, with no atom moved. All the others leave it out.", "The hull is built from a list of measured and predicted phases of these elements, in the same method. Most of those were relaxed by a learned potential and then loosely by DFT, which in a few left the potential's cell as it was.", "In our tests the cohesive energies of 22 transition metals missed by 0.4 eV per atom on average, and a compound carries its elements' errors in proportion.", "A label such as Rb1 counts that element's sites, in the structure's order.", "The formation energy is relative to bcc Rb, hcp Y (ferromagnetic in r²SCAN, unlike the real metal; the moments lower that metal by about 40 meV per Y atom), rhombohedral Sb and O₂ molecules.", "Our list of phases has no other structure of this formula, so none was compared.", "The gap in r²SCAN is typically 20 to 30% too narrow, by our tests."], "structure": {"cell": {"a": 6.128, "c": 7.451}, "sites": [["Rb", "1a", 0, 0, 0], ["Rb", "2d", "1/3", "2/3", 0.3425], ["Y", "1b", 0, 0, 0.5], ["Sb", "2d", "1/3", "2/3", 0.8035], ["O", "6i", 0.1729, 0.8271, 0.68]], "relaxed_in": "r²SCAN", "before_relaxation": {"source": "a calculated one from the Alexandria database", "space_group": "P-3m1", "cell": {"a": 6.218, "c": 7.561}, "sites": [["Rb", "1a", 0, 0, 0], ["Rb", "2d", "1/3", "2/3", 0.3412], ["Y", "1b", 0, 0, 0.5], ["Sb", "2d", "1/3", "2/3", 0.8006], ["O", "6i", 0.1721, 0.8279, 0.6796]]}}, "values": {"formation_energy_eV_per_atom": -2.158, "energy_above_hull_meV_per_atom": 0, "cohesive_energy_eV_per_atom": 4.53, "band_gap_eV": 3.22, "gap_is_direct": false, "least_direct_gap_eV": 3.52, "density_g_per_cm3": 4.69, "volume_Å3_per_atom": 20.19, "magnetic_order": "none", "formation_energy_with_spin_orbit_eV_per_atom": -2.153, "band_gap_with_spin_orbit_eV": 3.22, "least_direct_gap_with_spin_orbit_eV": 3.45, "dimensions_of_bonding": 3, "is_polar": false, "nearest_neighbours_Å": {"Sb–O": 1.94, "Y–O": 2.27, "Rb–O": 3.01}, "neighbours": {"Rb1": "6 O at 3.01 Å", "Rb2": "9 O (3 at 3.04 and 6 at 3.07 Å)", "Y": "6 O at 2.27 Å [YO₆ octahedron]", "Sb": "3 O at 1.94 Å [SbO₃ trigonal pyramid]", "O": "1 Sb at 1.94 Å, 1 Y at 2.27 Å and 4 Rb (1 at 3.01, 1 at 3.04 and 2 at 3.07 Å)"}, "shortest_distances_of_other_pairs_Å": {"Rb–Sb": 3.43, "Rb–Y": 3.73}, "lowest_mixture_of_other_formulas": [{"formula": "Rb4Sb2O5", "space_group": "Pnma", "share_of_atoms": 0.655, "formation_energy_eV_per_atom": -1.651, "structure_is_from": "the Materials Project"}, {"formula": "Y3SbO7", "space_group": "Cmcm", "share_of_atoms": 0.306, "formation_energy_eV_per_atom": -3.247, "structure_is_from": "the Materials Project"}, {"formula": "RbSb2", "space_group": "C2/m", "share_of_atoms": 0.024, "formation_energy_eV_per_atom": -0.421, "structure_is_from": "the Materials Project"}, {"formula": "RbSbO2", "space_group": "C2/c", "share_of_atoms": 0.016, "formation_energy_eV_per_atom": -1.634, "structure_is_from": "the Materials Project"}], "energy_above_that_mixture_meV_per_atom": -49}, "notes_on_the_results": {"notes": ["Through its 6 O, Y shares corners with 6 Sb. Through its 3 O, Sb shares corners with 3 Y. That count leaves out Rb.", "The relaxed crystal is itself among the listed phases, one from Alexandria.", "No moments survive from a start with parallel spins.", "The band gap is indirect, from Γ to K. The least direct gap lies at Γ."]}, "run_times": {"relaxation_and_ground_state": ["The learned potential PET-MAD, first guess at the structure, which DFT may not use (12 atoms): 14 s on 4 vCPUs (AMD EPYC).", "r²SCAN single point, 3 runs (12 atoms): from 7 s (36 k-points) to 13 s (144 k-points) on 4 vCPUs (Intel Xeon), summing to 28 s.", "r²SCAN relaxation (12 atoms, 36 k-points, 5 steps): 6 s on 4 vCPUs (AMD EPYC).", "r²SCAN single point with band energies, 2 runs (12 atoms, 36 k-points): 7 s (bands at 7 k-points) and 16 s (bands at 39 k-points) on 4 vCPUs (Intel Xeon).", "r²SCAN+SOC single point with band energies (12 atoms, 36 k-points, bands at 11 k-points): 11 s on 16 vCPUs (Intel Xeon).", "Together these used 7.7 vCPU-minutes."]}}